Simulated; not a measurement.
{"formula": "KSrPuCl6", "space_group": "P-31c", "property": "band gap", "method": {"name": "HSE06, without phonons or spin–orbit coupling", "program": "dft", "known_error": "We have no test on such magnets, and in our tests on four magnetic dioxides of actinides HSE06 missed the measured gap by 0.3 eV on average."}, "notes": ["The least direct gap is taken within one spin.", "Spin–orbit coupling, which is left out, splits a partly filled f shell, and may change this gap markedly.", "The remaining notes are on the crystal's structure and ground state.", "A partly filled 5f shell has several states in r²SCAN, and a calculation can end in one that is up to 0.1 eV per atom above the lowest, with another gap and another ranking of the magnetic orders.", "r²SCAN puts the filled 5f levels of plutonium too high and the empty ones too low, so the real gap may be much wider than r²SCAN's, as it was by 1.5 to 2 eV in our tests of three dioxides.", "r²SCAN+rVV10 can choose the wrong magnetic order, or give one to a crystal that really has none."], "caution": "The crystal's structure or ground state is in some doubt; see the notes after the results.", "structure": {"cell": {"a": 7.4, "c": 12.376}, "sites": [["K", "2b", 0, 0, 0], ["Sr", "2c", "1/3", "2/3", 0.25], ["Pu", "2d", "2/3", "1/3", 0.25], ["Cl", "12i", 0.0161, 0.3681, 0.6292]], "relaxed_in": "r²SCAN+rVV10", "starting_structure": "a calculated one from the Alexandria database"}, "values": {"band_gap_eV": 3.7, "gap_type": "indirect, but nearly direct", "valence_top_at": "Γ", "conduction_bottom_at": "M", "least_direct_gap_eV": 3.71, "least_direct_gap_at": "Γ", "band_gap_with_spin_orbit_eV": null}, "ground_state": {"method": "r²SCAN+rVV10", "program": "dft", "energy_above_hull_meV_per_atom": 75, "band_gap_eV": 1.13, "band_gap_with_spin_orbit_eV": 0.99, "magnetic_order": "ferromagnetic", "kind_of_order_is_decided_in_this_method": false}, "notes_on_the_results": {"notes": ["Both edges belong to the majority spin.", "HSE06 with spin–orbit coupling isn't set up here for magnets. The change that the coupling makes in r²SCAN+rVV10 would leave a gap of 3.55 eV, but what it does to this partly filled shell there needn't hold in HSE06.", "The remaining notes are on the crystal's structure and ground state.", "The ground state's moments on plutonium are the spins alone, without the orbital moments that spin–orbit coupling brings. The real moments on plutonium, and their order, may be quite different, or they may vanish.", "The magnetic order is undecided, since the lowest states are too close to rank with confidence. The spins lie 7.4 Å or more apart and hardly couple, so they would be paramagnetic at all but the lowest temperatures.", "A distortion to a lower symmetry strains the crystal by up to 0.5% and shifts atoms by up to 0.02 Å, which is averaged out in the structure that is given."]}, "run_times": {"this_property": ["HSE06 single point with band energies, 2 runs (18 atoms, 18 k-points, bands at 4 k-points, spin-polarised): 6.0 to 6.5 min each on 32 vCPUs (Intel Xeon).", "PBEsol+U single point, 2 runs (18 atoms, 4 k-points, spin-polarised): 19 to 36 s each on 4 vCPUs (Intel Xeon).", "PBEsol+U search for the lowest filling of the orbitals (18 atoms, 4 k-points, spin-polarised, light settings): 1.8 min on 4 vCPUs (Intel Xeon).", "Together these used 6.9 vCPU-hours."]}}